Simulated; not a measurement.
{"formula": "Y2AlS", "space_group": "Cmcm", "property": "Bader charges", "method": {"name": "r²SCAN, with Bader's analysis of the density", "program": "our DFT code", "known_error": "In our tests on over 100 crystals, our DFT code's and VASP's mean charges of an element differed by 0.01 e in the median, and by about 0.3 e at most, in perchlorates, where our DFT code's match a calculation with all the electrons."}, "notes": ["Sites are numbered by element in the order of the structure's list, and are given only where an element's atoms differ by 0.05 e or more.", "A Bader charge is not an oxidation state: in a salt it's usually smaller, and in an alloy it also counts how the atoms share the space.", "Our own script averages the atoms' charges, and gives any maximum of the density on a bond between two like atoms of a non-metal or metalloid to those atoms.", "Electrons between the atoms, as in an electride, count as an atom's unless the density has a maximum there."], "values": {"mean_charges_e": {"Y": 1.57, "Al": -1.47, "S": -1.68}, "charges_of_unlike_sites_e": {"Y1": 1.45, "Y2": 1.7}, "mean_basin_volumes_Å3": {"Y": 17.2, "Al": 29.4, "S": 28.7}}, "structure": {"cell": {"a": 4.033, "b": 22.274, "c": 4.114}, "sites": [["Y", "4c", 0, 0.0723, 0.25], ["Y", "4c", 0, 0.3161, 0.25], ["Al", "4c", 0, 0.4623, 0.25], ["S", "4c", 0, 0.194, 0.25]], "relaxed_in": "r²SCAN", "starting_structure": "a calculated one from the Alexandria database"}, "ground_state": {"method": "r²SCAN", "program": "our DFT code", "energy_above_hull_meV_per_atom": 2, "magnetic_order": "none"}, "run_times": {"this_property": ["Our DFT code, r²SCAN single point with Bader charges (8 atoms, 560 k-points): 22 s on 4 vCPUs (AMD EPYC)."]}}